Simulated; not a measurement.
{"formula": "Zn2Sn2AsP3", "space_group": "C2", "property": "point defect", "of": {"defect": "Sn vacancy"}, "method": {"name": "HSE06 supercell at one k-point, with the atoms held where r²SCAN left them after a search in PBEsol, and corrected for its size", "program": "VASP 6.6.1, with our DFT code for the band gap and the permittivities, and pydefect 0.10.1 for the correction"}, "notes": ["Charges from +2 to −4 were calculated, in a supercell of 48 atoms whose images lie 10.7 Å apart. There, at one mean-value k-point, away from Γ, VASP relaxed 57 defect structures with PBEsol, and then, with r²SCAN, the best at each charge that the defect held. A relaxation stops, often at its first step in the second functional, once it is predicted to gain under 4 meV more in the first or 8 meV in the second, and that gain is counted. One that runs out of steps may have up to 50 meV left. The size correction (after Kumagai and Oba) uses a static permittivity of 13.2 to 13.7 by axis."], "caution": "Some of these results are doubtful; see the notes after them.", "values": {"host_band_gap_eV": 1.39, "stable_charges": null, "transition_levels": [{"charges": "+2/+1", "above_valence_band_eV": null, "below_conduction_band_eV": null}, {"charges": "+1/0", "above_valence_band_eV": null, "below_conduction_band_eV": null}]}, "structure": {"cell": {"a": 12.781, "b": 5.695, "c": 5.71, "beta": 116.55}, "sites": [["Zn", "4c", 0.1293, 0, 0.8695], ["Sn", "4c", 0.1256, 0.512, 0.379], ["As", "2a", 0, 0.229, 0], ["P", "2b", 0, 0.7797, 0.5], ["P", "4c", 0.2501, 0.2582, 0.7693]], "relaxed_in": "r²SCAN", "starting_structure": "a calculated one from the Open Quantum Materials Database"}, "ground_state": {"method": "r²SCAN", "program": "our DFT code", "energy_above_hull_meV_per_atom": 3, "magnetic_order": "none"}, "notes_on_the_results": {"notes": ["VASP then ran HSE06 on seven of the defect's structures and on the perfect cell, with the atoms held. Those are the states that were stable in r²SCAN or might become so, and the hybrid hasn't tested any other charge. The valence-band top is the perfect cell's highest level, moved by r²SCAN's step from its k-point to the true top, and the gap of 1.4 eV is HSE06's by our DFT code. These values leave out spin–orbit coupling, which narrows the ground state's gap by 0.04 eV.", "A carrier is widely spread in the hybrid. In so small a cell its exchange with itself and the size correction then make its level too deep, so that isn't settled.", "As the Fermi level rises through the gap, the defect's charge seems to go from +2 to +1, then 0. (+2/+1) isn't settled, and came out 0.04 eV above the valence-band top and 1.35 eV below the conduction-band bottom. (+1/0) isn't settled, and came out 0.24 eV above the valence-band top and 1.16 eV below the conduction-band bottom. No negative state was found to be stable in the gap (though the crossing (0/−2) lies only 0.23 eV inside the conduction band).", "Counting from the valence-band top, the study from r²SCAN's energies, in the same gap, has (+2/0) at 0.10 eV.", "At a charge of 0, one As atom nearby moves 2.5 Å, into the empty site, and then has 3 P at 2.41 Å. At a charge of +1, with one unpaired electron and 40% of the atoms' spin on one Sn and one P, one As atom nearby moves 2.5 Å, into the empty site, and then has 3 P at 2.38 to 2.42 Å. At a charge of +2, one P atom nearby moves 2.5 Å, into the empty site, and then has 2 P at 2.24 Å and 1 As at 2.39 Å.", "At a charge of +1 a carrier has a wide orbital, which in so small a cell gains up to 0.12 eV too much by exchange with itself, so it may be bound that much less.", "At a charge of −2 or above, the vacancy's holes can bond the anions around it in many ways. So further starting structures brought those anions together, or moved one towards the empty site. The most promising new structures, if any, were also relaxed in r²SCAN, and count where it finds them clearly lower. A still lower one isn't ruled out. That near the valence-band top, and at so high a charge, (+2/+1) may not lie in the gap at all, given the error of the correction for the cell's size.", "At a charge of 0 and +1 it has in effect become As on Sn's site beside a vacancy of As. At a charge of +2 it has in effect become P on Sn's site beside a vacancy of P. No barrier to that change was calculated, so a plain vacancy may persist, with other levels. Only the nearest neighbours are listed, so longer bonds may be left out.", "The remaining notes are on the crystal's structure and ground state.", "At its size, the gap in r²SCAN is typically 20 to 40% too narrow, by our tests, and can be under half the real one."], "on_the_method": {"known_error": "This sort of defect wasn't checked systematically, but donors' levels deeper than 0.1 eV were 0.3 eV from measured ones on average, and anion vacancies' 0.5 eV."}}, "run_times": {"this_property": ["Our DFT code, r²SCAN single point (8 atoms, 48 k-points): 13 s on 4 vCPUs (Intel Xeon Platinum 8488C).", "Our DFT code, HSE06 single point with band energies (8 atoms, 75 k-points, bands at 3 k-points): 86 s on 16 vCPUs (Intel Xeon).", "Our DFT code, r²SCAN single point with band energies (8 atoms, 5×5×5 k-mesh, bands at 4 k-points): 14 s on 4 vCPUs (Intel Xeon).", "Our DFT code, r²SCAN DFPT Γ-point phonons, permittivity and Born charges with their ground state (8 atoms, 128 k-points, 9×9×9 k-mesh for the density and further k-points of its own for the field's response): 2.2 min on 16 vCPUs (AMD EPYC).", "pydefect, finite-size charge corrections, 59 runs: 2 to 4 s each on 4 vCPUs, summing to 2.4 min.", "Its runs, timed or not, include those on the perfect crystal, and the semilocal search for the defect's structures."]}}